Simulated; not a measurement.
{"formula": "Dy2Se3", "space_group": "Pnma", "property": "dielectric response", "method": {"name": "r²SCAN perturbation theory, at 0 K", "program": "our DFT code", "known_error": "In our tests against measurements, in r²SCAN, electronic permittivities of main-group and closed-shell compounds were typically 4% too high (65 crystals), and static ones under 20 were 4% off (85, mostly measured at room temperature), but no tested crystal had 4f in the core without being an oxide."}, "notes": ["In our tests on crystals that have gaps under 1.5 eV and no Pb or Bi, the electronic permittivity was up to 40% off.", "The indices and the reflectance, at normal incidence, hold well below the gap and above the vibrations, and the polarisability is by Clausius and Mossotti's relation. A single permittivity is a mean over directions, and the single index and the reflectance follow from the mean electronic permittivity. The principal indices are listed lowest first, and the birefringence is their spread.", "Tensors have x along a and y in the plane of a and b, and a Born tensor is that of the atom at its site's listed position, with a row for each direction of the field. An element's sites are numbered in the structure's order.", "The listed frequencies are harmonic, at Γ and transverse, with each degenerate set given once. Stability away from Γ wasn't calculated.", "The remaining notes are on the crystal's structure and ground state.", "A real form can lie above another if it is made at high pressure or temperature. DFT can also misrank two forms, as r²SCAN puts rutile above anatase, and hcp Co above bcc.", "Dy is calculated as trivalent, with its 4f electrons held in the core, so their moment and levels are left out. Its PAW file is pslibrary's, regenerated with an added f projector that was set by agreement with VASP."], "caution": "Some of these results are doubtful; see the notes after them.", "structure": {"cell": {"a": 11.095, "b": 4.008, "c": 10.974}, "sites": [["Dy", "4c", 0.0128, 0.25, 0.1871], ["Dy", "4c", 0.1931, 0.25, 0.5022], ["Se", "4c", 0.1186, 0.25, 0.944], ["Se", "4c", 0.2741, 0.25, 0.1947], ["Se", "4c", 0.4546, 0.25, 0.8738]], "relaxed_in": "r²SCAN", "starting_structure": "a calculated one from the Materials Project"}, "values": {"static_permittivity": 18.2, "electronic_permittivity": 8.53, "ionic_permittivity": 9.67, "refractive_index": 2.92, "principal_refractive_indices": [2.87, 2.914, 2.975], "birefringence": 0.105, "reflectance_below_the_gap": 0.24, "electronic_polarisability_Å3_per_formula_unit": 20.8, "static_permittivity_tensor": [[17.9, 0, 0], [0, 17.5, 0], [0, 0, 19.2]], "electronic_permittivity_tensor": [[8.49, 0, 0], [0, 8.24, 0], [0, 0, 8.85]], "born_charges_e": [{"site": "Dy1", "mean": 3.97, "tensor": [[4.26, 0, 0.2], [0, 3.61, 0], [-0.39, 0, 4.04]]}, {"site": "Dy2", "mean": 3.85, "tensor": [[3.55, 0, 0.03], [0, 4.27, 0], [-0.23, 0, 3.73]]}, {"site": "Se1", "mean": -2.5, "tensor": [[-2.46, 0, -0.46], [0, -2.78, 0], [-0.49, 0, -2.25]]}, {"site": "Se2", "mean": -2.69, "tensor": [[-3.14, 0, -0.03], [0, -2.12, 0], [-0.04, 0, -2.81]]}, {"site": "Se3", "mean": -2.63, "tensor": [[-2.21, 0, 0.62], [0, -2.98, 0], [0.28, 0, -2.7]]}], "infrared_active_frequencies_cm-1": [52, 66, 82, 88, 98, 106, 111, 117, 122, 123, 135, 139, 142, 151, 152, 154, 157, 175, 185, 188, 197, 208], "permittivity_that_each_adds": [0.18, 0.0, 0.01, 0.03, 0.07, 0.62, 0.11, 1.07, 0.95, 0.04, 1.1, 0.04, 2.32, 0.26, 0.44, 1.96, 0.22, 0.01, 0.04, 0.18, 0.03, 0.0], "other_optical_frequencies_cm-1": [41, 53, 62, 63, 66, 67, 69, 73, 74, 79, 103, 106, 107, 112, 114, 117, 118, 124, 140, 147, 147, 149, 152, 154, 155, 155, 156, 160, 163, 170, 172, 178, 194, 204, 208], "highest_polar_longitudinal_frequency_cm-1": 211}, "ground_state": {"method": "r²SCAN", "program": "our DFT code", "energy_above_hull_meV_per_atom": 25, "magnetic_order_without_4f_moments": "none"}, "notes_on_the_results": {"notes": ["The least direct gap is only 0.66 eV in r²SCAN, whose gaps are usually too narrow, so the electronic permittivity and the figures that grow with it may be too large. In our tests r²SCAN's ε∞ was 7% above measurement in GaAs, but 29% in Cu₂O, whose band edge has d states.", "Of the 9.67 that the ions add to the mean permittivity, 2.32 comes from the vibration at 142 cm⁻¹ (kinetic energy 58% Se and 42% Dy), 1.96 from that at 154 cm⁻¹ (70% Se and 30% Dy) and 1.10 from that at 135 cm⁻¹ (69% Se and 31% Dy). The lowest vibration that adds 0.1 or more is at 52 cm⁻¹ (64% Dy and 36% Se), and adds 0.18. The polar vibrations' mean frequency, weighted by what each adds and taken over inverse squares, is 128 cm⁻¹.", "The lowest optical vibration's kinetic energy is 74% Dy and 26% Se, and the highest one's 96% Se.", "The structure's symmetry forbids piezoelectricity.", "The remaining notes are on the crystal's structure and ground state.", "The crystal lies 25 meV per atom above another structure of this formula, one built by analogy with a form of Y₂Se₃, in space group Fddd.", "At its size, the gap in r²SCAN is typically 20 to 40% too narrow, by our tests, and can be under half the real one."]}, "run_times": {"this_property": ["Our DFT code, r²SCAN DFPT Γ-point phonons, permittivity and Born charges with their ground state (20 atoms, 90 k-points, 432-point k-mesh for the field's response in a reduced basis): 91 min on 16 vCPUs (Intel Xeon)."]}}